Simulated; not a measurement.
{"series": "β-Hydride elimination from X in Ti(NMe2)3X, in the gas", "what_changes": "the ligand X", "about": "These values are gathered from the members' own records, and the series may have further members that aren't given here. A pair of members is compared in the methods that have both. The methods disagree on it if two put it in opposite orders, each by more than any stated margin, and it's otherwise too close to tell if one is within that margin. Signs are counted likewise. A percentage is null where the mean size is within the margin. Agreement between methods doesn't show that they're right.", "quantities": [{"quantity": "the reaction's enthalpy at 298 K, in kJ/mol", "methods_and_checks": ["Single points, in Gaussian bases, on PBE0-D3(BJ) structures, with shared vibrational and spin–orbit terms. CCSD(T) is in a triple-zeta basis, with MP2's correction to quadruple zeta. A member may never have been made. The check that follows covers only the members that are marked as within it. On 16 measured enthalpies of reductive elimination (of H2, CH4, SiH4 or a halogen, mostly from groups 13 and 14), ωB97M-V is off by a mean of 11 kJ/mol (3.7%), and passes the marks that were set beforehand."], "members": [{"member": "TiEt(NMe2)3 (X = Et)", "ωB97M-V": 116.2, "PBE0-D3(BJ)": 132.6, "r²SCAN-D4": 125.7, "ωB97M(2)": 117.8, "CCSD(T)": 116.4}, {"member": "Ti(nPr)(NMe2)3 (X = nPr, propyl)", "ωB97M-V": 108.1, "PBE0-D3(BJ)": 121.3, "r²SCAN-D4": 113.8, "ωB97M(2)": 110.1, "CCSD(T)": 110.6}, {"member": "Ti(iPr)(NMe2)3 (X = iPr, isopropyl)", "ωB97M-V": 99.6, "PBE0-D3(BJ)": 113.8, "r²SCAN-D4": 106.4, "ωB97M(2)": 102.1, "CCSD(T)": 103.3}, {"member": "Ti(nBu)(NMe2)3 (X = nBu, butyl)", "ωB97M-V": 111.6, "PBE0-D3(BJ)": 124.5, "r²SCAN-D4": 116.9, "ωB97M(2)": 113.7, "CCSD(T)": 114.2}, {"member": "Ti(iBu)(NMe2)3 (X = iBu, isobutyl)", "ωB97M-V": 101.4, "PBE0-D3(BJ)": 111.9, "r²SCAN-D4": 104.7, "ωB97M(2)": 104.2, "CCSD(T)": 105.8}, {"member": "Ti(tBu)(NMe2)3 (X = tBu, tert-butyl)", "ωB97M-V": 89.2, "PBE0-D3(BJ)": 101.5, "r²SCAN-D4": 93.3, "ωB97M(2)": 93.1, "CCSD(T)": 95.7}, {"member": "Ti(vinyl)(NMe2)3 (X = vinyl, vinyl)", "ωB97M-V": 177.9, "PBE0-D3(BJ)": 201.1, "r²SCAN-D4": 194.2, "ωB97M(2)": 176.9, "CCSD(T)": 177.8}, {"member": "Ti(NHMe)(NMe2)3 (X = NHMe, methylamido)", "ωB97M-V": 191.5, "PBE0-D3(BJ)": 209.6, "r²SCAN-D4": 207.1, "ωB97M(2)": 196.5, "CCSD(T)": 195.4}, {"member": "Ti(NHEt)(NMe2)3 (X = NHEt, ethylamido)", "ωB97M-V": 173.7, "PBE0-D3(BJ)": 189.2, "r²SCAN-D4": 185.6, "ωB97M(2)": 179.8, "CCSD(T)": 181.5}, {"member": "Ti(NMe2)4 (X = NMe2, dimethylamido)", "ωB97M-V": 184.2, "PBE0-D3(BJ)": 201.2, "r²SCAN-D4": 197.5, "ωB97M(2)": 191.0, "CCSD(T)": 191.4}, {"member": "Ti(NMe2)3(NEt2) (X = NEt2, diethylamido)", "ωB97M-V": 162.9, "PBE0-D3(BJ)": 177.1, "r²SCAN-D4": 171.2, "ωB97M(2)": 170.0, "CCSD(T)": 173.7}, {"member": "Ti(NMe2)3(NiPr2) (X = NiPr2, diisopropylamido)", "ωB97M-V": 160.7, "PBE0-D3(BJ)": 170.7, "r²SCAN-D4": 164.3, "ωB97M(2)": 168.7}, {"member": "Ti(NMe2)3(OMe) (X = OMe, methoxo)", "ωB97M-V": 238.9, "PBE0-D3(BJ)": 253.8, "r²SCAN-D4": 256.5, "ωB97M(2)": 243.9, "CCSD(T)": 243.9}, {"member": "Ti(NMe2)3(OEt) (X = OEt, ethoxo)", "ωB97M-V": 217.8, "PBE0-D3(BJ)": 229.6, "r²SCAN-D4": 230.7, "ωB97M(2)": 224.0, "CCSD(T)": 227.3}, {"member": "Ti(NMe2)3(OiPr) (X = OiPr, isopropoxo)", "ωB97M-V": 205.6, "PBE0-D3(BJ)": 215.4, "r²SCAN-D4": 215.4, "ωB97M(2)": 213.4, "CCSD(T)": 218.4}, {"member": "Ti(NMe2)3(O2CH) (X = O2CH, formato)", "ωB97M-V": 153.3, "PBE0-D3(BJ)": 156.0, "r²SCAN-D4": 160.6, "ωB97M(2)": 161.0, "CCSD(T)": 165.4}], "agreement": {"margin": 4.0, "all methods": {"on_each_member's_sign": {"agree": 16, "disagree": 0}, "on_each_pair's_order": {"agree": 112, "disagree": 0, "too_close_to_tell": 8}}, "PBE0-D3(BJ) against ωB97M-V": {"on_each_member's_sign": {"agree": 16, "disagree": 0}, "on_each_pair's_order": {"agree": 116, "disagree": 0, "too_close_to_tell": 4}, "mean_difference": 13.5, "mean_absolute_difference_as_percent_of_the_mean_size": 8.7, "mean_absolute_difference_in_changes_between_members_as_percent_of_their_mean_size": 9.0}, "r²SCAN-D4 against ωB97M-V": {"on_each_member's_sign": {"agree": 16, "disagree": 0}, "on_each_pair's_order": {"agree": 115, "disagree": 0, "too_close_to_tell": 5}, "mean_difference": 9.46, "mean_absolute_difference_as_percent_of_the_mean_size": 6.1, "mean_absolute_difference_in_changes_between_members_as_percent_of_their_mean_size": 10.1}, "ωB97M(2) against ωB97M-V": {"on_each_member's_sign": {"agree": 16, "disagree": 0}, "on_each_pair's_order": {"agree": 116, "disagree": 0, "too_close_to_tell": 4}, "mean_difference": 4.6, "mean_absolute_difference_as_percent_of_the_mean_size": 3.0, "mean_absolute_difference_in_changes_between_members_as_percent_of_their_mean_size": 5.7}, "CCSD(T) against ωB97M-V": {"on_each_member's_sign": {"agree": 15, "disagree": 0}, "on_each_pair's_order": {"agree": 100, "disagree": 0, "too_close_to_tell": 5}, "mean_difference": 5.93, "mean_absolute_difference_as_percent_of_the_mean_size": 3.8, "mean_absolute_difference_in_changes_between_members_as_percent_of_their_mean_size": 8.5}}}, {"quantity": "the saddle point's enthalpy over the separate reactants at 298 K, in kJ/mol", "methods_and_checks": ["Single points, in Gaussian bases, on PBE0-D3(BJ) structures, with shared vibrational and spin–orbit terms. CCSD(T) is in a triple-zeta basis, with MP2's correction to quadruple zeta. A member may never have been made. The check that follows covers only the members that are marked as within it. A check on 9 measured activation energies (of β-hydride elimination from alkyls of B, Al and Ga, and of the decay of SiH4, Si2H6 and GeH4) missed its marks, as only 5 gave a saddle in PBE0. With ωB97M-V added for such saddles, 9 of the same cases give one, and ωB97M-V is off by a mean of 10 kJ/mol (6.3%), and most on Si2H6, whose saddle lies under its products. Its changes between like molecules are 83% off, and too few are clear for a verdict."], "members": [{"member": "TiEt(NMe2)3 (X = Et)", "ωB97M-V": 159.7, "PBE0-D3(BJ)": 159.9, "r²SCAN-D4": 152.3, "ωB97M(2)": 156.5, "CCSD(T)": 153.8}, {"member": "Ti(nPr)(NMe2)3 (X = nPr, propyl)", "ωB97M-V": 144.5, "PBE0-D3(BJ)": 146.9, "r²SCAN-D4": 140.1, "ωB97M(2)": 143.9, "CCSD(T)": 143.0}, {"member": "Ti(iPr)(NMe2)3 (X = iPr, isopropyl)", "ωB97M-V": 146.6, "PBE0-D3(BJ)": 147.2, "r²SCAN-D4": 139.9, "ωB97M(2)": 145.6, "CCSD(T)": 144.9}, {"member": "Ti(nBu)(NMe2)3 (X = nBu, butyl)", "note": "PBE0-D3(BJ) gave no saddle here that could be followed down to both sides, so for this barrier the structures and vibrations of the saddle and the reactants are ωB97M-V's.", "ωB97M-V": 147.3, "PBE0-D3(BJ)": 152.5, "r²SCAN-D4": 147.1, "ωB97M(2)": 147.8, "CCSD(T)": 145.7}, {"member": "Ti(iBu)(NMe2)3 (X = iBu, isobutyl)", "ωB97M-V": 136.5, "PBE0-D3(BJ)": 137.4, "r²SCAN-D4": 131.4, "ωB97M(2)": 135.9, "CCSD(T)": 135.9}, {"member": "Ti(tBu)(NMe2)3 (X = tBu, tert-butyl)", "ωB97M-V": 153.5, "PBE0-D3(BJ)": 150.9, "r²SCAN-D4": 143.7, "ωB97M(2)": 153.1, "CCSD(T)": 153.1}, {"member": "Ti(vinyl)(NMe2)3 (X = vinyl, vinyl)", "ωB97M-V": 202.7, "PBE0-D3(BJ)": 209.1, "r²SCAN-D4": 200.8, "ωB97M(2)": 198.0, "CCSD(T)": 198.4}, {"member": "Ti(NHMe)(NMe2)3 (X = NHMe, methylamido)", "ωB97M-V": 200.5, "PBE0-D3(BJ)": 215.6, "r²SCAN-D4": 210.1, "ωB97M(2)": 202.9, "CCSD(T)": 199.4}, {"member": "Ti(NHEt)(NMe2)3 (X = NHEt, ethylamido)", "note": "In enthalpy the saddle lies below the separate products, so parting those takes more than this barrier.", "ωB97M-V": 171.9, "PBE0-D3(BJ)": 184.0, "r²SCAN-D4": 179.0, "ωB97M(2)": 175.3, "CCSD(T)": 173.6}, {"member": "Ti(NMe2)4 (X = NMe2, dimethylamido)", "ωB97M-V": 196.7, "PBE0-D3(BJ)": 205.6, "r²SCAN-D4": 198.1, "ωB97M(2)": 197.1, "CCSD(T)": 194.8}, {"member": "Ti(NMe2)3(NEt2) (X = NEt2, diethylamido)", "ωB97M-V": 176.5, "PBE0-D3(BJ)": 186.3, "r²SCAN-D4": 178.3, "ωB97M(2)": 176.7, "CCSD(T)": 176.7}, {"member": "Ti(NMe2)3(NiPr2) (X = NiPr2, diisopropylamido)", "ωB97M-V": 173.5, "PBE0-D3(BJ)": 179.7, "r²SCAN-D4": 172.3, "ωB97M(2)": 175.8}, {"member": "Ti(NMe2)3(OMe) (X = OMe, methoxo)", "ωB97M-V": 241.4, "PBE0-D3(BJ)": 243.0, "r²SCAN-D4": 239.4, "ωB97M(2)": 242.3, "CCSD(T)": 242.8}, {"member": "Ti(NMe2)3(OEt) (X = OEt, ethoxo)", "ωB97M-V": 219.1, "PBE0-D3(BJ)": 224.7, "r²SCAN-D4": 221.2, "ωB97M(2)": 221.4, "CCSD(T)": 223.4}, {"member": "Ti(NMe2)3(O2CH) (X = O2CH, formato)", "ωB97M-V": 173.5, "PBE0-D3(BJ)": 167.7, "r²SCAN-D4": 167.3, "ωB97M(2)": 177.0, "CCSD(T)": 181.8}], "agreement": {"margin": 4.0, "all methods": {"on_each_member's_sign": {"agree": 15, "disagree": 0}, "on_each_pair's_order": {"agree": 89, "disagree": 2, "too_close_to_tell": 14}}, "PBE0-D3(BJ) against ωB97M-V": {"on_each_member's_sign": {"agree": 15, "disagree": 0}, "on_each_pair's_order": {"agree": 90, "disagree": 0, "too_close_to_tell": 15}, "mean_difference": 4.44, "mean_absolute_difference_as_percent_of_the_mean_size": 3.2, "mean_absolute_difference_in_changes_between_members_as_percent_of_their_mean_size": 18.7}, "r²SCAN-D4 against ωB97M-V": {"on_each_member's_sign": {"agree": 15, "disagree": 0}, "on_each_pair's_order": {"agree": 90, "disagree": 0, "too_close_to_tell": 15}, "mean_difference": -1.53, "mean_absolute_difference_as_percent_of_the_mean_size": 2.5, "mean_absolute_difference_in_changes_between_members_as_percent_of_their_mean_size": 17.8}, "ωB97M(2) against ωB97M-V": {"on_each_member's_sign": {"agree": 15, "disagree": 0}, "on_each_pair's_order": {"agree": 92, "disagree": 0, "too_close_to_tell": 13}, "mean_difference": 0.36, "mean_absolute_difference_as_percent_of_the_mean_size": 1.0, "mean_absolute_difference_in_changes_between_members_as_percent_of_their_mean_size": 7.5}, "CCSD(T) against ωB97M-V": {"on_each_member's_sign": {"agree": 14, "disagree": 0}, "on_each_pair's_order": {"agree": 81, "disagree": 0, "too_close_to_tell": 10}, "mean_difference": -0.221, "mean_absolute_difference_as_percent_of_the_mean_size": 1.4, "mean_absolute_difference_in_changes_between_members_as_percent_of_their_mean_size": 10.4}}}]}